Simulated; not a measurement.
{"material": "amorphous As₅Se₆₃Te₃₂", "nominal_atomic_percent": {"As": 5.0, "Se": 63.0, "Te": 32.0}, "how_its_cells_were_made": "A learned potential (a NEP) cooled 6 melts of about 100 atoms (starting temperature 1200 K) at 0.7 K/ps, under 0.3 GPa, and another, PET-MAD, annealed them. VASP, in r²SCAN+rVV10 without spin, then relaxed each glass's atoms and volume at 0 K. The melts were cooled under a load, which was chosen to bring six trial glasses near their measured densities. So fast a quench leaves more disorder than a real glass has, and the composition may really crystallise or unmix.", "cell": "Number 6 of 6. One cell's values scatter about the glass's.", "atoms_in_the_cell": {"As": 6, "Se": 64, "Te": 32}, "structure": {"method": "A learned potential's quench, last relaxed in r²SCAN+rVV10 by our DFT code.", "cubic_cell_side_angstrom": 14.79, "positions_angstrom": {"As": [[8.43, 12.69, 3.66], [4.63, 14.07, 7.13], [12.8, 4.19, 12.95], [3.3, 10.59, 13.29], [11.04, 11.76, 5.5], [14.74, 13.61, 0.32]], "Se": [[2.1, 13.01, 1.26], [13.07, 13.81, 11.16], [4.6, 0.94, 2.86], [4.67, 6.8, 5.25], [4.0, 1.49, 10.9], [5.34, 4.89, 1.53], [11.4, 2.96, 11.42], [10.01, 14.43, 13.61], [9.91, 14.6, 9.12], [0.23, 7.95, 12.61], [12.23, 14.06, 9.01], [9.84, 11.6, 10.97], [12.99, 8.09, 3.35], [2.33, 2.18, 7.44], [5.93, 14.02, 9.18], [7.29, 13.24, 1.63], [11.18, 14.78, 2.27], [0.07, 10.54, 8.11], [14.77, 5.82, 4.95], [13.68, 2.33, 14.25], [11.52, 7.19, 14.46], [7.92, 6.57, 4.34], [14.12, 11.63, 13.87], [10.26, 9.77, 12.49], [1.32, 14.39, 13.27], [12.57, 10.64, 0.52], [12.34, 6.98, 10.71], [10.39, 11.04, 14.51], [5.43, 3.24, 14.55], [5.48, 5.3, 11.73], [7.76, 10.36, 3.45], [2.5, 2.81, 12.14], [5.74, 2.49, 8.16], [13.4, 11.41, 4.88], [5.07, 14.46, 14.03], [5.45, 12.1, 6.13], [1.45, 5.9, 6.77], [1.44, 8.97, 3.38], [10.72, 10.93, 7.69], [1.85, 9.18, 1.05], [14.74, 4.33, 9.81], [13.92, 6.4, 9.06], [1.37, 11.46, 10.96], [5.42, 11.92, 10.19], [12.87, 4.56, 5.6], [2.78, 3.5, 2.5], [7.14, 8.43, 10.15], [2.92, 4.16, 6.25], [10.91, 9.23, 3.32], [9.68, 2.1, 8.39], [9.05, 7.97, 8.81], [2.61, 13.62, 8.46], [5.87, 1.06, 12.28], [9.94, 2.63, 5.13], [12.68, 14.69, 4.1], [2.24, 5.42, 14.61], [10.18, 3.47, 2.92], [5.16, 13.47, 2.62], [10.51, 12.54, 2.34], [11.24, 14.22, 5.88], [11.03, 4.83, 14.51], [4.22, 9.14, 11.64], [7.82, 4.17, 2.36], [5.14, 10.65, 0.09]], "Te": [[5.45, 6.7, 9.49], [3.52, 12.82, 11.75], [10.25, 5.88, 9.7], [1.71, 5.78, 12.15], [5.69, 7.31, 3.0], [7.99, 9.39, 5.87], [3.66, 7.51, 0.34], [14.01, 9.18, 5.92], [7.89, 1.15, 4.96], [6.18, 3.14, 5.73], [0.56, 12.94, 7.14], [3.05, 10.71, 4.42], [9.58, 2.11, 13.21], [7.47, 2.06, 0.86], [0.14, 0.96, 11.33], [7.31, 10.05, 13.64], [1.62, 13.07, 3.82], [10.42, 6.69, 3.34], [5.06, 9.14, 6.36], [3.4, 1.55, 0.65], [10.95, 6.15, 6.08], [0.71, 1.97, 2.88], [13.39, 2.3, 8.89], [0.03, 1.67, 6.54], [8.19, 11.78, 7.32], [8.24, 13.11, 12.21], [14.02, 7.44, 0.09], [7.61, 7.52, 14.76], [13.44, 3.37, 1.81], [7.76, 5.64, 12.74], [7.76, 3.16, 9.62], [2.41, 9.55, 9.67]]}}, "density": {"method": "The volume that VASP's r²SCAN+rVV10 gave after the learned potential's quench.", "known_error": "It was about 4% under the measured density in 32 chalcogenide glasses and films.", "g_per_cm3": 4.92}, "thermal_conductivity": {"method": "Calculated by the harmonic theory of Allen and Feldman, in r²SCAN+rVV10 without spin, by our plane-wave PAW DFT code. That relaxed the cell's atoms again at its volume, to 0.003 eV/Å, and found its force constants by perturbation theory, at 300 eV and Γ. They were interpolated to 4×4×4 wavevectors, with the long-ranged forces of the Born charges. A mode's diffusivity sums its couplings to the others by the heat flux, and we gave that sum's delta function a Gaussian's standard deviation of 0.3 meV, which is four spacings of the lower half of the modes. The modes have Bose–Einstein statistics, and the structure is frozen at every temperature. Anharmonicity, the long free paths of sound waves, any electrons' heat and a film's interfaces are left out.", "known_error": "It usually reads low, and it failed its check on changes. For about 35 chalcogenide glasses and films at room temperature, it gave a median of about 0.75 of the measured value, and 0.6 to 1.15 for eight in ten. Most bulk selenides read about 0.7, as did Ge₂Sb₂Te₅, the best-measured film, while one laboratory's films and two Te-rich glasses mostly read high. It followed the changes among bulk Ge–Ga–Se glasses, but among like tellurides it did worse than assuming none. Other temperatures are unchecked, and many such glasses soften or crystallise below 600 K.", "cautions": ["Some of these results are doubtful; see the notes after them."], "at_300_k_w_per_m_k": 0.144, "along_x_y_and_z_at_300_k_w_per_m_k": [0.167, 0.138, 0.127], "by_temperature_w_per_m_k": {"100 K": 0.135, "150 K": 0.14, "200 K": 0.142, "250 K": 0.143, "300 K": 0.144, "400 K": 0.144, "500 K": 0.145, "600 K": 0.145}, "notes_on_the_results": {"cautions": ["In this cell, some interpolated modes away from Γ are imaginary, and are left out."]}}, "dielectric_response": {"method": "Perturbation theory in r²SCAN+rVV10 by our DFT code, on one shifted k-point, with the ions' part from the harmonic modes at Γ. One soft mode can dominate that part in a cell.", "known_error": "These weren't checked against measurements, and defect levels in a quenched cell's gap can inflate them. In 99 chalcogenide cells the electronic constant was a median 6% above that of a method in VASP, and the static one 9%. In this cell, the program warned that the k-points may be too few for this response.", "electronic_dielectric_constant": 12.7, "static_dielectric_constant": 31.1, "mean_born_charges_e": {"As": 1.58, "Se": -0.7, "Te": 1.11}}, "run_times": ["r²SCAN+rVV10 relaxation, perturbation theory with a field and Allen–Feldman sums in our DFT code (102 atoms): 3,313 s on 16 vCPUs (AMD EPYC)."]}